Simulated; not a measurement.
{"title": "The binding of Mn–C pairs in Ir", "host": {"structure": "face-centred cubic", "space_group": "Fm-3m (225)", "sites_in_the_supercell": 108, "its_shortest_side_Å": 11.6}, "method": "Plane-wave PAW DFT in VASP 6.6.1, at 0 K and with no zero-point energy, in one periodic supercell of the ideal crystal. The learned potential PET-MAD proposed starts, and r²SCAN relaxed them. PBEsol and RPBE are single points on those structures, scaled to each one's own volume, and might themselves prefer others. All three share r²SCAN's corrections for a denser k-mesh and for elastic images. Relaxations were at a fixed lattice, at 420 eV on a 2×2×2 shifted mesh. The pairs' began shaken, and any symmetry that they nearly ended with was then made exact. The guests' values are from final single points at 500 eV, on a 4×4×4 shifted mesh, with Gaussian smearing of 0.2 eV extrapolated to none. The denser mesh is 6×6×6 shifted, with r²SCAN's density held, so VASP warns of its stress and forces, which aren't used. The potential relaxed 33 placings of the pair, and r²SCAN 3 of those: the nearest few, and the potential's lowest. So a lower form, or a bound one further apart, can have been missed. Sites are compared without the correction for images, with a replaced atom going to the bulk. Alone, Mn was relaxed with spin. The pairs were relaxed with spin, from one set of starting moments. A run with spin began with a few cycles of PBEsol+U, which aren't meant to converge, so that its moments started full. No value has a U.", "definitions": "A binding energy is the total energy of the two lone guests' cells, less that of the pair's cell and the perfect one, so it's positive where they attract. It's corrected for each cell's elastic energy with its periodic images, by point dipoles in an anisotropic continuum, from r²SCAN's stresses and stiffness in all three methods. Each guest is on the site that r²SCAN found lowest for it alone, of those listed as tried, and may shift in a pair. Only the lowest place of each sort is given, and another, such as a second kind of void, can lie within 0.03 eV. The host lacks only the atoms that the guests replace. No further vacancy, antisite or third guest takes part, and nothing precipitates, though any of those may lie far lower. Spins are collinear, with no spin–orbit coupling. A relaxation volume is that by which the free crystal would swell, and a moment is that in the atom's own sphere. A guest's neighbours are the host's atoms up to 0.35 Å beyond its nearest. A lone guest's offset of under 0.1 Å from its site may only be left from a shaken start.", "lab_check": "Pairs of a substitutional and an interstitial guest missed our mark against measurements. For O with Ti, V and Ta in Nb, r²SCAN binds too weakly by 0.19, 0.14 and 0.24 eV (27, 25 and 80%), so its mean error is 37% of their mean binding, where the mark was 30%. The signs and the order are right. Those measurements (Lauf and Altstetter, Acta Metall. 27, 1979) rest on a model of trapping in alloys of a few per cent. No other host, and no interstitial but O, was checked.", "known_errors": "The cell's size is probably the largest error. Going from 108 to 256 atoms moved r²SCAN's binding energy of the closest pair by 0.004 eV (2%) for Al–Al in Cu and 0.005 (10%) for Cu–Cu in Al, but by 0.08 (48%) for Ti–O in Al, whose greatest fell by 0.06 (60%). So one of under about 0.1 eV may be the cell's, even where the methods agree. Relaxing at the coarser settings can leave 0.02 eV, which is 20% of a weak binding of 0.1 eV. In five cases, denser meshes moved r²SCAN's by up to 0.024 eV (at most 14% of a case's largest), and the other two methods', with the shared correction, by up to 0.04 (at most 42%). In two, a higher cutoff with harder datasets moved them by up to 0.008 eV (5%). Those tests moved a lone guest's relaxation volume by up to 1.3 Å³ (20%). A harder search with the same potential, from another seed, found no lower pair in 6 of 6 cases. All these tests were in Al or Cu, but for one of the self-consistent mesh in Mo. Halving the smearing moves a binding energy by 0.005 eV on average (5% of a weak one), and by up to 0.025. No second code has repeated these values.", "host's_volume_per_atom_Å³": {"r²SCAN": 14.3, "PBEsol": 14.09, "RPBE": 14.69}, "lone_guests_in_r²SCAN": {"Mn": {"site": "in place of Ir", "neighbours_Å": "12 Ir at 2.71", "off_its_site_Å": 0.0, "Bader_charge": 0.99, "moment_μB": 3.54, "relaxation_volume_Å³": -1.0, "principal_elastic_dipoles_eV": [-2.4, -2.4, -2.4]}, "C": {"site": "between the sites", "other_sites_tried_eV_above_it": {"off-centre in a vacancy of Ir": 0.56}, "neighbours_Å": "6 Ir at 2.03", "Bader_charge": -0.61, "relaxation_volume_Å³": 8.3, "principal_elastic_dipoles_eV": [19.7, 19.7, 19.7]}}, "pairs": [{"distance_Å": 2.05, "binding_energy_eV": {"r²SCAN": 0.311, "PBEsol": 0.38, "RPBE": 0.301}, "of_which_the_corrections_eV": {"for_images": -0.009, "to_the_densest_mesh": -0.003}, "r²SCAN": {"shared_neighbours": 4, "change_in_relaxation_volume_Å³": -0.7, "host's_largest_move_Å": 0.1, "Mn": {"neighbours_Å": "4 Ir at 2.65, 4 Ir at 2.74, 4 Ir at 2.86", "off_its_site_Å": 0.11, "Bader_charge": 1.01, "moment_μB": 3.45}, "C": {"neighbours_Å": "1 Ir at 2.01, 4 Ir at 2.02", "Bader_charge": -0.71, "moment_μB": -0.04}}}, {"distance_Å": 3.37, "binding_energy_eV": {"r²SCAN": 0.171, "PBEsol": 0.107, "RPBE": 0.13}, "of_which_the_corrections_eV": {"for_images": -0.006, "to_the_densest_mesh": 0.003}, "r²SCAN": {"shared_neighbours": 3, "change_in_relaxation_volume_Å³": 0.1, "host's_largest_move_Å": 0.11, "Mn": {"neighbours_Å": "3 Ir at 2.69, 6 Ir at 2.73, 3 Ir at 2.74", "off_its_site_Å": 0.04, "Bader_charge": 0.99, "moment_μB": 3.63}, "C": {"neighbours_Å": "3 Ir at 2.03, 3 Ir at 2.04", "Bader_charge": -0.61, "moment_μB": 0.0}}}, {"distance_Å": 4.32, "binding_energy_eV": {"r²SCAN": 0.062, "PBEsol": 0.059, "RPBE": 0.052}, "of_which_the_corrections_eV": {"for_images": -0.007, "to_the_densest_mesh": -0.001}, "r²SCAN": {"shared_neighbours": 1, "change_in_relaxation_volume_Å³": -0.1, "host's_largest_move_Å": 0.13, "Mn": {"neighbours_Å": "1 Ir at 2.64, 1 Ir at 2.69, 6 Ir at 2.71, 2 Ir at 2.72, 2 Ir at 2.73", "off_its_site_Å": 0.02, "Bader_charge": 0.99, "moment_μB": 3.54}, "C": {"neighbours_Å": "2 Ir at 2.03, 4 Ir at 2.04", "Bader_charge": -0.61, "moment_μB": 0.0}}}], "greatest_binding_energy_of_these_eV": {"r²SCAN": 0.311, "PBEsol": 0.38, "RPBE": 0.301}, "the_methods'_agreement": {"the_closest_form": "attracts in r²SCAN, PBEsol and RPBE", "each_method's_lowest_form": "attracts in r²SCAN, PBEsol and RPBE", "methods_that_prefer_another_form_than_r²SCAN's_by_over_0.02_eV": "none"}, "pairing_constant": {"about": "The number of pairs over the product of the lone guests' numbers, all three counted per host atom, in a dilute solution at equilibrium. It's summed over the listed forms that bind, each by its number of orientations, and has no vibrational or magnetic entropy, so it's good only to an order of magnitude at best. It's less sure where a lone guest rattles on its site, as F does in Cu, whose 24 orientations could as well count as one. The guests may not move fast enough to reach it.", "log10_at_100_°C": {"r²SCAN": 5.0, "PBEsol": 5.9, "RPBE": 4.8}, "log10_at_400_°C": {"r²SCAN": 3.2, "PBEsol": 3.6, "RPBE": 3.1}}, "atoms_near_r²SCAN's_lowest_pair_Å": "Mn 0.00 0.00 0.00; C 0.00 0.00 2.05; Ir 0.00 0.00 4.06; Ir -2.02 0.00 2.02; Ir 0.00 2.02 2.02; Ir 2.02 0.00 2.02; Ir 0.00 -2.02 2.02; Ir -1.92 0.00 -1.82; Ir 0.00 1.92 -1.82; Ir 1.92 0.00 -1.82; Ir 0.00 -1.92 -1.82; Ir -1.93 1.93 0.08; Ir 1.93 1.93 0.08; Ir -1.93 -1.93 0.08; Ir 1.93 -1.93 0.08; Ir -1.95 1.95 3.98; Ir 1.95 1.95 3.98; Ir -1.95 -1.95 3.98; Ir 1.95 -1.95 3.98", "doubts": ["Some of these results are doubtful; see the notes after them."], "notes_on_the_results": {"doubts": ["The methods' moments differ by over 1 μB in the pair at 2.05 Å and the pair at 4.32 Å. r²SCAN tends to overstate moments in metals, but any of them may also have missed its lowest state."]}, "run_times": ["a reference's energy against its size, by r²SCAN in VASP (1 atoms): 72 s on 32 vCPUs (AMD EPYC).", "a reference's energy against its size, by PBEsol in VASP (1 atoms): 39 s on 32 vCPUs (AMD EPYC).", "a reference's energy against its size, by RPBE in VASP (1 atoms): 39 s on 32 vCPUs (AMD EPYC).", "a relaxation by r²SCAN at the quick settings, in VASP, 9 runs (108 to 109 atoms): 676 to 5,550 s each on 32 vCPUs (AMD EPYC).", "the strained host, for its stiffness, by r²SCAN in VASP, 6 runs (1 atoms): 313 to 358 s each on 32 vCPUs (AMD EPYC, Intel Xeon).", "tests of the perfect cell for a distortion and a moment, by r²SCAN in VASP (108 atoms): 4,508 s on 32 vCPUs (AMD EPYC).", "a single point by r²SCAN at the final settings, and on a denser mesh with its density held, in VASP, 7 runs (108 to 109 atoms): 1,880 to 19,175 s each on 32 vCPUs (AMD EPYC, Intel Xeon).", "a search with the learned potential PET-MAD, 6 runs: 23 to 144 s each on 8 vCPUs (AMD EPYC, Intel Xeon).", "a single point by PBEsol at the final settings, in VASP, 6 runs (108 to 109 atoms): 328 to 6,680 s each on 32 vCPUs (AMD EPYC, Intel Xeon).", "a single point by RPBE at the final settings, in VASP, 6 runs (108 to 109 atoms): 547 to 11,258 s each on 32 vCPUs (AMD EPYC, Intel Xeon)."]}